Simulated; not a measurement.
{"formula": "BiAuO2", "space_group": "C2/m", "property": "band gap under pressure", "method": {"name": "r²SCAN, from cells of slightly less and more volume with the shape and atoms relaxed, at 0 K", "program": "dft", "known_error": "In our tests of r²SCAN on nine mostly stiff crystals without moments, the gap's dE/d ln V was on average 1.0 eV from the measured one and its dE/dP 7 meV per GPa, though a soft crystal's error per GPa can be many times that."}, "notes": ["The slopes leave out spin–orbit coupling, which can change them.", "The remaining notes are on the crystal's structure and ground state.", "In our tests on compounds of Rh, Ir, Pd, Pt or Au with oxygen or a halogen, the gap in r²SCAN was typically 30 to 50% narrower than HSE06's, which may itself be too wide.", "With spin–orbit coupling a gap in r²SCAN is usually too narrow, so it needn't be nearer the real one than the gap without."], "caution": "The crystal's structure or ground state is in some doubt; see the notes after the results.", "structure": {"cell": {"a": 12.12, "b": 3.594, "c": 6.756, "beta": 99.3}, "sites": [["Bi", "4i", 0.2387, 0, 0.7373], ["Au", "2a", 0, 0, 0], ["Au", "2d", 0, 0.5, 0.5], ["O", "4i", 0.1636, 0, 0.1239], ["O", "4i", 0.3344, 0, 0.4928]], "relaxed_in": "r²SCAN", "starting_structure": "a calculated one from the Alexandria database"}, "values": {"gap_slope_with_pressure_meV_per_GPa": -29.2, "gap_slope_with_log_volume_eV": 1.62, "least_direct_gap_slope_with_log_volume_eV": 1.76, "hydrostatic_bulk_modulus_GPa": 55.6}, "ground_state": {"method": "r²SCAN", "program": "dft", "energy_above_hull_meV_per_atom": 89, "band_gap_eV": 1.38, "band_gap_with_spin_orbit_eV": 1.01, "magnetic_order": "none"}, "notes_on_the_results": {"notes": ["With 2% less and more volume (steps of 0.02 in ln V), and the shape and atoms relaxed, the pressure changes by +1.22 and −1.01 GPa, which is a bulk modulus of 55.6 GPa. Each 1% of volume changes a by 0.16%, b by 0.30% and c by 0.55%, and the angles too.", "The r²SCAN gap changes by −33 meV when squeezed and by +31 meV when stretched, so dE/d ln V is 1.62 eV and dE/dP is −29.2 meV per GPa.", "The least direct gap changes by −33 meV when squeezed and by +37 meV when stretched, so its dE/d ln V is 1.76 eV and its dE/dP is −31.6 meV per GPa.", "The remaining notes are on the crystal's structure and ground state.", "Another structure of this formula, one from the Materials Project in space group P2_1/m, lies 40 meV per atom below the crystal."]}, "run_times": {"this_property": ["r²SCAN relaxation in a fixed cell, 9 runs (8 atoms, 270 k-points): from 9 s to 39 s (both of those: 5 steps) on 16 vCPUs, summing to 3.0 min.", "r²SCAN single point with band energies, 3 runs (8 atoms, 80 k-points, bands at 44 k-points): 16 to 20 s each on 4 vCPUs (Intel Xeon), summing to 56 s.", "Together these used 51 vCPU-minutes."]}}